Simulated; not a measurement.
{"formula": "LiBe2PH2", "space_group": "P2_1/m", "property": "electric field gradients and quadrupole couplings", "method": {"name": "r²SCAN", "program": "dft", "known_error": "In our tests on 74 crystals, 83 quadrupole couplings of various elements lay typically 10% from the measured ones, and within 25% four times in five, though small ones can be far off."}, "notes": ["The gradients are for atoms at rest. Vzz is the tensor's principal value of largest size. A coupling is the size of eQVzz/h, for the isotope's tabulated quadrupole moment Q (Stone, IAEA, INDC(NDS)-0833, 2021). A site's number counts its element's sites in the structure's order.", "Our tests had no ²H.", "The remaining notes are on the crystal's structure and ground state.", "The gap in r²SCAN is typically 20 to 30% too narrow, by our tests."], "caution": "Some of these results are doubtful; see the notes after them.", "structure": {"cell": {"a": 5.862, "b": 4.269, "c": 6.315, "beta": 116.87}, "sites": [["Li", "2e", 0.009, 0.25, 0.3212], ["Be", "4f", 0.3628, 0.0003, 0.0968], ["P", "2e", 0.2776, 0.25, 0.7698], ["H", "2e", 0.3438, 0.25, 0.2537], ["H", "2e", 0.8271, 0.25, 0.9403]], "relaxed_in": "r²SCAN", "starting_structure": "a calculated one from the Alexandria database"}, "values": {"sites": {"Li": {"Vzz_1e21_V_per_m2": 0.082, "asymmetry": 0.85, "Vzz_axis": "towards a neighbouring H", "isotope": "7Li", "quadrupole_coupling_size_MHz": 0.079, "highest_NQR_line_MHz": 0.044}, "Be": {"Vzz_1e21_V_per_m2": -0.21, "asymmetry": 0.1, "isotope": "9Be", "quadrupole_coupling_size_MHz": 0.275, "highest_NQR_line_MHz": 0.138}, "P": {"Vzz_1e21_V_per_m2": 0.36, "asymmetry": 0.98}, "H1": {"Vzz_1e21_V_per_m2": -0.7, "asymmetry": 0.38, "isotope": "2H", "quadrupole_coupling_size_MHz": 0.048, "highest_NQR_line_MHz": 0.041}, "H2": {"Vzz_1e21_V_per_m2": -0.66, "asymmetry": 0.57, "isotope": "2H", "quadrupole_coupling_size_MHz": 0.045, "highest_NQR_line_MHz": 0.041}}}, "ground_state": {"method": "r²SCAN", "program": "dft", "energy_above_hull_meV_per_atom": 0, "magnetic_order": "none"}, "notes_on_the_results": {"notes": ["Where the asymmetry is near 1, Vzz's sign and axis say little."]}, "run_times": {"this_property": ["r²SCAN single point with electric field gradients (12 atoms, 288 k-points): 17 s on 4 vCPUs (Intel Xeon)."]}}